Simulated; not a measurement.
{"formula": "Mn3TiS6", "space_group": "R3", "property": "lattice thermal conductivity", "of": {"temperature_K": 300}, "method": {"name": "the phonons' Boltzmann equation with three-phonon, four-phonon and isotope scattering but none by electrons or spins, and wave-like tunnelling between branches, on forces from r²SCAN", "program": "The DFT code, phono3py 4.13 and FourPhonon 1.3, with our own scripts for the force constants", "known_error": "In our test on six metals, against the lattice's part in published calculations that have the electrons' scattering, three came within 15% and three were about 2 to 4 times too high, and four carbides and nitrides that we checked for their high values were 4 to 9 times too high."}, "notes": ["The crystal is taken as perfectly ordered, and any mixing of its elements on one kind of site, as in a solid solution, would usually lower the conductivity, and greatly if their masses differ widely.", "The conductivity is a mean over directions, for the perfect lattice as it is at 0 K, whether or not that survives to this temperature.", "The force constants were fitted to the forces in 142 randomly displaced supercells, without the long-range forces of Born charges, which need a gap.", "The forces are those of the ferromagnetic state that was calculated, at 0 K. Heat that the spins carry is left out, and so is their scattering of phonons. That scattering would lower the lattice's part, above all where the spins are disordered.", "In r²SCAN the crystal has no gap, or one of under 0.1 eV. Heat that electrons carry, which is most of a good metal's, is left out, and so is their scattering of phonons. In our test, InAs, InSb and black phosphorus, whose calculated gaps are under 0.1 eV, came within 13% of their measured conductivities. Cu, TiC and θ-TaN came within 15% of the lattice's part in published calculations that have that scattering, but W was 4 times as high. Al was about 2 to 3.5 times as high as published even without it. TiN, HfN, TaC and NbC, which were checked for their high values, were 4 to 9 times as high as published lattice parts.", "The strongest bonds set the cubic forces' share, which says little of a loosely held atom.", "The carriers' medians are weighted by the heat that each mode carries, and that of the free path needn't be the product of the other two. These medians follow whichever modes still carry the heat, so more scattering can raise them.", "Branches are counted from the lowest at each wavevector.", "The phonons' mesh has 1,089 wavevectors, and a listed mode's share of the heat is that of all its equivalent wavevectors together. The modes nearest Γ also stand for the longer waves that the mesh misses, so their shares, and those of the lowest frequencies, depend on the mesh.", "Tunnelling between branches is in the conductivity, and is left out of the shares of the heat and of the medians.", "An element's sites are numbered in the order in which the structure lists them.", "The heat capacity and the diffusivity too are the vibrations' alone.", "The supercells' electrons are smeared by 0.2 eV, which weakens any anomaly that comes from the Fermi surface.", "Wavevectors q are in the reciprocal axes of the conventional cell.", "The remaining notes are on the crystal's structure and ground state.", "Without a U, r²SCAN can turn an insulating sulfide or selenide with moments into a metal, as r²SCAN did GaV₄S₈ in our tests, though most such metals had no gap in HSE06 either.", "r²SCAN can give a metal moments that are too large, or that the real one lacks, and can choose the wrong order."], "caution": "The crystal's structure or ground state is in some doubt; see the notes after the results.", "structure": {"cell": {"a": 6.145, "c": 16.817}, "sites": [["Mn", "3a", 0, 0, 0], ["Mn", "3a", 0, 0, 0.1911], ["Mn", "3a", 0, 0, 0.495], ["Ti", "3a", 0, 0, 0.6857], ["S", "9b", -0.007, 0.3097, 0.0898], ["S", "9b", 0.015, 0.697, 0.5919]], "relaxed_in": "r²SCAN", "starting_structure": "a calculated one from the Alexandria database"}, "values": {"conductivity_W_per_m_K": 3.0, "conductivity_by_axis_W_per_m_K": {"a": 2.7, "b": 2.7, "c": 3.6}, "isotopically_pure_conductivity_W_per_m_K": 3.0, "conductivity_in_100_nm_grains_W_per_m_K": 2.3, "conductivity_by_axis_within_one_100_nm_grain_W_per_m_K": {"a": 2.1, "b": 2.1, "c": 2.7}, "frequency_below_which_heat_is_carried_in_100_nm_grains_cm-1": {"50%": 72, "90%": 157}, "percent_of_heat_by_the_lowest_three_branches_in_100_nm_grains": 73, "lattice_thermal_diffusivity_mm2_per_s": 1.5, "isochoric_heat_capacity_MJ_per_m3_K": 2.08, "heat_carriers": {"median_free_path_nm": 20, "median_speed_km_per_s": 2.8, "median_lifetime_ps": 5.6, "percent_of_heat_capacity_that_carries_half_the_heat": 0.8}, "frequency_below_which_heat_is_carried_cm-1": {"50%": 58, "90%": 141}, "percent_of_heat_by_frequency_cm-1": {"0 to 20": 5, "20 to 40": 28, "40 to 60": 18, "60 to 80": 17, "80 to 100": 12, "100 to 120": 5, "120 to 140": 5, "140 to 160": 3, "160 to 180": 2, "180 to 200": 1, "over 200": 4}, "percent_of_heat_by_branch": {"1": 23, "2": 25, "3": 33, "4": 3, "5": 1, "6": 1, "7 to 30": 15}, "modes_that_carry_the_most_heat": [{"branch": 3, "at": "q = (1/11, 0, 0)", "equivalent_wavevectors": 6, "frequency_cm-1": 34, "speed_km_per_s": 5.9, "lifetime_ps": 31, "percent_of_heat": 8.2}, {"branch": 3, "at": "q = (0, 0, 1/3)", "equivalent_wavevectors": 2, "frequency_cm-1": 39, "speed_km_per_s": 5.8, "lifetime_ps": 47, "percent_of_heat": 5.5}, {"branch": 2, "at": "q = (0, 1/11, 1/3)", "equivalent_wavevectors": 6, "frequency_cm-1": 27, "speed_km_per_s": 3.0, "lifetime_ps": 44, "percent_of_heat": 3.0}, {"branch": 2, "at": "q = (1/11, 0, 0)", "equivalent_wavevectors": 6, "frequency_cm-1": 18, "speed_km_per_s": 3.1, "lifetime_ps": 39, "percent_of_heat": 2.9}, {"branch": 3, "at": "q = (1/11, 0, 1/3)", "equivalent_wavevectors": 6, "frequency_cm-1": 50, "speed_km_per_s": 5.6, "lifetime_ps": 11, "percent_of_heat": 2.6}, {"branch": 3, "at": "q = (1/11, 1/11, 0)", "equivalent_wavevectors": 6, "frequency_cm-1": 58, "speed_km_per_s": 5.6, "lifetime_ps": 10, "percent_of_heat": 2.0}, {"branch": 3, "at": "q = (0, 1/11, 1/3)", "equivalent_wavevectors": 6, "frequency_cm-1": 51, "speed_km_per_s": 5.6, "lifetime_ps": 7.3, "percent_of_heat": 1.8}, {"branch": 1, "at": "q = (1/11, 0, 0)", "equivalent_wavevectors": 6, "frequency_cm-1": 16, "speed_km_per_s": 2.9, "lifetime_ps": 26, "percent_of_heat": 1.6}], "heat_capacity_weighted_anharmonic_linewidth_percent_of_frequency": 2.9, "cubic_forces_at_classical_thermal_displacements_percent_of_harmonic": 21, "four_phonon_percent_of_heat_carrying_phonons_scattering": 5, "tunnelling_percent_of_conductivity": 13}, "ground_state": {"method": "r²SCAN", "program": "dft", "energy_above_hull_meV_per_atom": 61, "magnetic_order": "ferromagnetic", "kind_of_order_is_decided_in_this_method": false}, "notes_on_the_results": {"notes": ["The conductivity would be 5% higher without four-phonon scattering, and unchanged in the relaxation-time approximation.", "Our own correction for the longest sound waves, which phono3py's mesh samples poorly, gives 12% of the conductivity.", "The grains' walls are taken to scatter every phonon. The conductivity in grains includes 0.38 W/(m K) of tunnelling, which was calculated again with the walls' scattering added to the modes' widths. The values by axis within one grain include tunnelling.", "Tunnelling isn't calculated again for the mean values without four-phonon scattering and with one isotope of each element, but is held at 0.38 W/(m K).", "By the fitted force constants, the lowest optical mode at Γ is 108 cm⁻¹, with 65% of its kinetic energy on Mn (30% on Mn2 and 24% on Mn3), 25% on S (17% on S2) and 11% on Ti; and the lowest mode of the waves that double the cell, at q = (0, 1/2, 1), is 72 cm⁻¹, with 43% of its kinetic energy on Mn (20% on Mn2 and 13% on Mn3), 40% on S (21% on S1 and 18% on S2) and 17% on Ti. A mode can be low because its atoms are heavy, so these shares needn't show which atom is held most loosely.", "A separate calculation of its harmonic spectrum, by frozen waves, found no imaginary mode at its own wavevectors.", "The remaining notes are on the crystal's structure and ground state.", "The magnetic order is undecided, since the lowest states are too close to rank with confidence.", "The Mn and Ti ions lie on a symmetry axis and, by a rough count from the net moment, may have their d level partly filled, and no run started from a Jahn–Teller distortion that alternates from ion to ion. So r²SCAN could have missed a gap that needs such a distortion, or an order of the orbitals or charges."]}, "run_times": {"this_property": ["Drawing of randomly displaced supercells: 2 s on 4 vCPUs (Intel Xeon).", "r²SCAN single point, 146 runs (spin-polarised): from 17 s (30 atoms, 32 k-points) to 2.1 min (50 atoms, 72 k-points) on 16 vCPUs, summing to 87 min.", "phono3py and FourPhonon, phonon Boltzmann transport with three-phonon scattering and randomly sampled four-phonon processes, after a fit of force constants to given forces (10 atoms, 1,089 three-phonon q-points): 4.9 min on 16 vCPUs (AMD EPYC).", "Together these used 24 vCPU-hours."]}}